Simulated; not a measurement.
{"formula": "AgPSe4", "space_group": "C2/c", "property": "band gap", "method": {"name": "HSE06, without phonons or spin–orbit coupling, but for the values that name the coupling", "program": "dft", "known_error": "In our tests on 80 compounds of Cu or Ag, HSE06 missed the measured gap by 0.35 eV on average, and was usually too narrow."}, "structure": {"cell": {"a": 7.365, "b": 17.602, "c": 5.773, "beta": 117.87}, "sites": [["Ag", "4e", 0, 0.1703, 0.25], ["P", "4e", 0, 0.6317, 0.25], ["Se", "8f", 0.1766, 0.2889, 0.1037], ["Se", "8f", 0.2039, 0.4288, 0.6475]], "relaxed_in": "r²SCAN+rVV10", "starting_structure": "a calculated one from the Alexandria database"}, "values": {"band_gap_eV": 1.15, "gap_type": "direct", "valence_top_at": "Γ", "conduction_bottom_at": "Γ", "least_direct_gap_eV": 1.15, "band_gap_with_spin_orbit_eV": 1.15}, "ground_state": {"method": "r²SCAN+rVV10", "program": "dft", "energy_above_hull_meV_per_atom": 99, "band_gap_eV": 0.53, "magnetic_order": "none"}, "notes_on_the_results": {"notes": ["Spin–orbit coupling doesn't change the gap in r²SCAN on this structure, and so is taken not to change HSE06's."]}, "run_times": {"this_property": ["HSE06 single point with band energies (12 atoms, 48 k-points, bands at 2 k-points): 28 s on 16 vCPUs (AMD EPYC).", "r²SCAN single point, 2 runs (12 atoms): 12 s (36 k-points) and 28 s (135 k-points) on 4 vCPUs (AMD EPYC).", "r²SCAN single point with band energies (12 atoms, 72 k-points, bands at 131 k-points): 17 s on 16 vCPUs (AMD EPYC).", "r²SCAN single point with band energies (12 atoms, 72 k-points, bands at 5 k-points): 20 s on 4 vCPUs (AMD EPYC).", "r²SCAN+SOC single point with band energies (12 atoms, 48 k-points, with a search for the band edges over many further k-points): 20 s on 16 vCPUs (AMD EPYC).", "Together these used 21 vCPU-minutes.", "Of these, the runs added for a study of the band edges with spin–orbit coupling (methods run: r²SCAN, r²SCAN+SOC) used 14 vCPU-minutes.", "A calculation may also rest on runs that weren't added for it."]}}